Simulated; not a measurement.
{"formula": "Sc8IrZn2", "space_group": "C2/m", "property": "Mössbauer parameters", "of": {"nucleus": "193Ir"}, "method": {"name": "r²SCAN", "program": "dft", "known_error": "These runs use the DFT code's usual PAW data, as the ground state did."}, "notes": ["The hyperfine field rests on the calculated magnetic order, leaves out its orbital and dipolar parts, which can be as large, and isn't given as a value. It has hardly been tested at this nucleus, and may be several times off.", "Spin–orbit coupling is left out, which can move the gradients at and beside Ir. In our tests it moved some heavy elements' by next to nothing, and Bi's in Bi₂Se₃ by over half.", "The gradients are those of the magnetic state, whose order, uneven filling of the orbitals or slight distortion can give a site a gradient or an asymmetry that the structure's symmetry forbids."], "caution": "The crystal's structure or ground state is in some doubt; see the notes after the results.", "values": {"sites": {"Ir": {"isomer_shift_mm_per_s": 2.46, "quadrupole_splitting_mm_per_s": -3.05, "Vzz_1e21_V_per_m2": -19.6, "asymmetry": 0.26, "Vzz_axis": "along b", "contact_hyperfine_field_T": null}}}, "structure": {"cell": {"a": 16.078, "b": 4.808, "c": 6.357, "beta": 110.28}, "sites": [["Sc", "4i", 0.0919, 0, 0.44], ["Sc", "4i", 0.1624, 0, 0.9671], ["Sc", "4i", 0.3044, 0, 0.7002], ["Sc", "4i", 0.4771, 0, 0.215], ["Ir", "2a", 0, 0, 0], ["Zn", "4i", 0.3213, 0, 0.2973]], "relaxed_in": "r²SCAN", "starting_structure": "a calculated one from the Alexandria database"}, "ground_state": {"method": "r²SCAN", "program": "dft", "energy_above_hull_meV_per_atom": 39, "magnetic_order": "ferromagnetic", "kind_of_order_is_decided_in_this_method": false}, "notes_on_the_results": {"notes": ["The parameters are for atoms at rest. Velocities are for the γ ray of 73 keV. The splitting has the sign of eQVzz, for the ground level's tabulated quadrupole moment Q of +751 mb (Stone, IAEA, INDC(NDS)-0833, 2021).", "At Ir the calculation gives a contact hyperfine field of +10.2 T, counted as positive along the crystal's net spin moment.", "By Löwdin's projections in the DFT code, Ir's d orbitals hold 8.10 electrons, and dxy + dx²−y² − (dxz + dyz)/2 − dz² is −0.03, with z along the axis of Vzz. These counts move charge from anions to cations, so they compare only between sites with like neighbours, and to about 0.03 electron. A positive imbalance makes Vzz more positive, but uneven p orbitals, which aren't counted, often outweigh it.", "The isomer shift is against Ir metal, from the density at the nucleus by a straight line that is fitted to the measured shifts of 7 sites. So few sites make the known error itself unsure, and five of them are complex ions, which we calculated in salts of our own choice.", "The remaining notes are on the crystal's structure and ground state.", "The magnetic order is undecided, since the lowest states are too close to rank with confidence. DFT often gives a metal weak moments that the real one lacks, so this one's may not be real."]}, "run_times": {"this_property": ["r²SCAN single point with electric field gradients (11 atoms, 960 k-points, spin-polarised): 3.1 min on 16 vCPUs (Intel Xeon).", "r²SCAN single point with electric field gradients on a coarser k-mesh as a check (11 atoms, 384 k-points, spin-polarised): 69 s on 16 vCPUs (Intel Xeon).", "r²SCAN single point (11 atoms, 384 k-points, spin-polarised): 53 s on 16 vCPUs (AMD EPYC).", "Together these used 82 vCPU-minutes."]}}